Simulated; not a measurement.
{"formula": "Pd3As2", "space_group": "Ibam", "property": "band gap", "method": {"name": "HSE06, without phonons or spin–orbit coupling", "program": "dft", "known_error": "In our tests HSE06 closed several narrow gaps, of up to 0.3 eV, and an optical one of 0.75 eV. A zero can also be false where the real crystal has a lower symmetry."}, "values": {"band_gap_eV": 0.0}, "structure": {"cell": {"a": 6.317, "b": 10.271, "c": 5.147}, "sites": [["Pd", "4a", 0, 0, 0.25], ["Pd", "8j", 0.1283, 0.3867, 0], ["As", "8j", 0.2432, 0.148, 0]], "relaxed_in": "r²SCAN", "starting_structure": "a calculated one from the Alexandria database"}, "ground_state": {"method": "r²SCAN", "program": "dft", "energy_above_hull_meV_per_atom": 17, "band_gap_eV": 0.0, "magnetic_order": "none"}, "run_times": {"this_property": ["HSE06 single point with band energies (10 atoms, 135 k-points, bands at 8 k-points): 53 s on 16 vCPUs (AMD EPYC)."]}}